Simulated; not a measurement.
{"formula": "Cr4GeTe8", "space_group": "F-43m", "property": "orbital make-up of the electronic states", "method": {"name": "r²SCAN+rVV10, with Löwdin's projections of the states", "program": "our DFT code", "known_error": "In our tests on 61 crystals, our DFT code and VASP agreed within 0.05 eV on a centre and 1 point on a share nine times in ten, but another choice of orbitals often changes a share by 10 to 60% of itself, and typically moves a centre by 0.1 eV, or by 0.3 for an early metal's d and 0.7 for a metal's p."}, "notes": ["Our DFT code projects the states on free atoms' orbitals, made orthogonal by Löwdin's method, and our own script averages over energy, so counts and shares are approximate.", "A shell's centre is the mean energy of the middle 80% of its filled states, over all its element's atoms, and its marks are the means around their 10% and 90% points. Its count includes its share of the bonds, so a formally empty shell has one too.", "Energies are from the Fermi level, and states are counted down to −17 eV. A shell may have gaps between its marks, so its centre is a mean and needn't be a level. Weight in a distant band can pull a mark far out, and the centre too.", "Densities of states are of both spins, and are converged to about 5%, except beside narrow peaks and in dips. Those at the Fermi level are averaged over about 0.1 eV, so beside a steep edge they take in its tail.", "The rest of the states lies in shells that aren't named, such as most elements' outer s, or in no orbital, as between the atoms. Most metals' empty p shells aren't projected on, so their neighbours' counts and shares take in part of that weight.", "These states are calculated without spin–orbit coupling, which would split Te 5p.", "The remaining notes are on the crystal's structure and ground state.", "r²SCAN+rVV10 can give a metal moments that are too large, or that the real one lacks, and can choose the wrong order."], "values": {"filled_shells": {"Cr 3d": {"electrons_per_atom": 4.9, "centre_eV": -2.12, "lower_mark_eV": -4.1, "upper_mark_eV": -1.0}, "Ge 4s": {"electrons_per_atom": 1.6, "centre_eV": -9.16, "lower_mark_eV": -12.8, "upper_mark_eV": -3.7}, "Ge 4p": {"electrons_per_atom": 2.4, "centre_eV": null, "lower_mark_eV": null, "upper_mark_eV": -1.6}, "Te 5s": {"electrons_per_atom": 1.8, "centre_eV": -11.19, "lower_mark_eV": -12.5, "upper_mark_eV": -7.9}, "Te 5p": {"electrons_per_atom": 4.4, "centre_eV": -2.75, "lower_mark_eV": -4.9, "upper_mark_eV": -0.9}}, "states_at_the_fermi_level_per_eV_per_atom": 0.27, "mean_states_per_eV_per_atom_in_ranges_from_the_fermi_level": {"−1.5 to 0 eV": 0.7, "−0.3 to 0 eV": 0.49, "0 to 0.3 eV": 0.17, "0 to 1.5 eV": 0.29}, "shares_at_the_fermi_level_percent": {"Te 5p": 66, "Cr 3d": 21, "Ge 4p": 4, "Ge 4s": 3, "Te 5s": 2, "the rest": 4}, "states_at_the_fermi_level_per_eV_per_atom_of_its_element": {"Cr 3d": 0.18, "Ge 4s": 0.11, "Ge 4p": 0.12, "Te 5s": 0.01, "Te 5p": 0.29}}, "structure": {"cell": {"a": 11.289}, "sites": [["Cr", "16e", 0.3823, 0.3823, 0.3823], ["Ge", "4a", 0, 0, 0], ["Te", "16e", 0.1371, 0.1371, 0.1371], ["Te", "16e", 0.6199, 0.6199, 0.6199]], "relaxed_in": "r²SCAN+rVV10", "starting_structure": "a calculated one, made by putting other elements into a structure from the Materials Project or the Crystallography Open Database and relaxing it with the learned potential PET-OMat"}, "ground_state": {"method": "r²SCAN+rVV10", "program": "our DFT code", "energy_above_hull_meV_per_atom": 39, "magnetic_order": "ferromagnetic"}, "notes_on_the_results": {"notes": ["Part of Ge 4p lies far down, among the s bands, which pull its lower mark down to −11.6 eV, and can pull its centre too, which comes out at −4.66 eV, so neither is given as a value.", "Within 1.5 eV of the Fermi level the density of states, per eV and atom and averaged over about 0.1 eV, is highest (1.65) at −1.40 eV. Within 1.5 eV of the Fermi level it is lowest (0.15) at +0.20 eV.", "The remaining notes are on the crystal's structure and ground state.", "The crystal's relaxation began in space group Imm2 with 13 atoms in the primitive cell, and ended within 0.03 Å of the higher symmetry of space group F-43m.", "Spin–orbit coupling takes the ground state's density of states at the Fermi level from 0.27 to 0.20 per eV per atom."]}, "run_times": {"this_property": ["Our DFT code, r²SCAN+rVV10 single point with density of states (13 atoms, 6×6×6 k-mesh, 10×10×10 k-mesh for the density of states, spin-polarised): 3.8 min on 16 vCPUs (AMD EPYC)."]}}